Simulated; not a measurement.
{"material": "HfO2 with La on 3.12% of the cation sites and Ta on 3.12% of the cation sites, stress-free", "wanted": "its permittivity, stiffness and piezoelectric constants", "series": ["Fluorite oxides with 1 La on cation sites and 1 Ta on cation sites, in a cell of 32 formula units, stress-free: the host changes", "HfO2 with 1 X on cation sites and 1 Ta on cation sites, in a cell of 32 formula units, stress-free: the element X changes", "HfO2 with 1 La on cation sites and 1 X on cation sites, in a cell of 32 formula units, stress-free: the element X changes", "HfO2 with n La on cation sites and n Ta on cation sites, in a cell of 32 formula units, stress-free: the number n changes"], "method": "Plane-wave PAW DFT in our DFT code, at 0 K, in a neutral periodic cell of 32 formula units, Hf30LaTaO64, with a smooth cutoff centred at 570 eV (510 in HSE06). Structures were searched with the learned potential PET-MAD, and relaxed on the forces of r²SCAN+rVV10. The cations are in one fixed quasi-random arrangement. The search for the tetragonal phase leans against forms in which Hf and Zr lose their eighth bond, so such a form can lie lower. The cell's edges are relaxed and its angles held, but for the monoclinic one. Values in r²SCAN, PBEsol, LDA and HSE06 are each relaxed again in that functional, on its own lattice. Gaps are between the last filled and the first empty level on four k-points that include Γ, after a search for lower electronic states. Optical permittivities and Born charges are by perturbation theory, on k-points that our DFT code refines. The ions' harmonic response, the stiffness and the Berry phases are by finite differences on the k-point (¼, ¼, ¼), and in HSE06 on those four points.", "definitions": "Permittivities are relative and at fixed strain, stiffnesses are at fixed field, and piezoelectric constants are the proper ones. All are those of one domain, with no part from moving walls, hopping defects or a change of phase. Axes 1, 2 and 3 are x, y and z, which lie along or near each cell's a, b and c. In the polar phase a is the long axis, and c points along the polarisation as counted from the fluorite structure. The tetragonal phase has a cell like the fluorite's, and its fourfold axis is that of its largest shift, which is usually a. d33f is along c, with the plane across it clamped. A mean is a third of the trace. The effective polar frequency is that at which one vibration with all the Born charges' strength would give the ions' part of the permittivity. The shifts are means along axis 3, for a field or a strain along it, and linearity is tested only there. Coordinations are Hoppe's effective ones.", "known_errors": ["Mean errors of r²SCAN+rVV10 against measurements at room temperature, with marks that were set beforehand: monoclinic and polar fluorites' static permittivity, 17% on 4 values (mark 25%); bulk yttria-stabilised zirconia's static permittivity, 21% on 4 values (mark 20%) and 44% on 1 change with doping, which misses; doped tetragonal and cubic films' static permittivity, 41% on 6 values (mark 25%), which misses; yttria-stabilised zirconia's optical permittivity, 9% on 1 value (mark 10%).", "For HfO2 and its alloys alone, the sizes were off by these amounts: static permittivity −31 to +145% (8 values).", "For ZrO2 and its alloys alone, the sizes were off by these amounts: static permittivity −11 to +27% (6 values); optical permittivity +9% (1 value).", "Laboratories differ by up to about half on these permittivities. Stiffnesses, piezoelectric constants, strained films and uncompensated vacancies weren't checked against measurements.", "Against denser k-meshes, in one or two doped cells, the semilocal permittivities, stiffnesses and e33 moved by 0.2% at most, and the shears' e by under 2%, but the one k-point splits tetragonal HfO2's two equal principal values by up to 6%.", "In 16 polar cells VASP, along our DFT code's patterns of shifts, differed on average by 2.9% in the ions' part of ε33, 3.7% in e33 and 0.6% in C33.", "In 3 doped hafnias, the standard deviation between two or three quasi-random arrangements was 0 to 2% in the monoclinic phase's mean static permittivity, 1 to 5% in the polar one's, 18 to 39% in the tetragonal one's and 7 to 43% in e33.", "In 5 doped zirconias, the standard deviation between two or three quasi-random arrangements was 0 to 1% in the monoclinic phase's mean static permittivity, 1 to 10% in the polar one's, 2 to 7% in the tetragonal one's and 3 to 32% in e33."], "doubts": ["Some of these results are doubtful; see the notes after them."], "phases": {"polar orthorhombic (Pca2₁)": {"mean_static_permittivity": {"r²SCAN+rVV10": 21.9, "r²SCAN": 22.7, "PBEsol": 23.2, "LDA": 21.9, "HSE06": 21.8}, "static_permittivity_11_22_33": {"r²SCAN+rVV10": [19.4, 23.9, 22.3], "r²SCAN": [19.9, 24.9, 23.1], "PBEsol": [20.7, 25.8, 23.2], "LDA": [19.7, 24.4, 21.8], "HSE06": [19.1, 23.8, 22.5]}, "mean_optical_permittivity": {"r²SCAN+rVV10": 4.76, "r²SCAN": 4.73, "PBEsol": 5.17, "LDA": 5.19, "HSE06": 4.44}, "e33_C_per_m2": {"r²SCAN+rVV10": -1.51, "r²SCAN": -1.39, "PBEsol": -1.43, "LDA": -1.58, "HSE06": -1.4}, "e31_C_per_m2": {"r²SCAN+rVV10": -1.77, "r²SCAN": -2.1, "PBEsol": -1.72, "LDA": -1.41, "HSE06": -2.14}, "e32_C_per_m2": {"r²SCAN+rVV10": -1.47, "r²SCAN": -1.49, "PBEsol": -1.42, "LDA": -1.37, "HSE06": -1.44}, "e15_C_per_m2": {"r²SCAN+rVV10": -0.25, "r²SCAN": -0.32, "PBEsol": -0.24, "LDA": -0.16, "HSE06": -0.34}, "e24_C_per_m2": {"r²SCAN+rVV10": 0.67, "r²SCAN": 0.66, "PBEsol": 0.71, "LDA": 0.74, "HSE06": 0.56}, "d33_pm_per_V": {"r²SCAN+rVV10": -2.4, "r²SCAN": -1.8, "PBEsol": -2.3, "LDA": -2.9, "HSE06": -1.8}, "d31_pm_per_V": {"r²SCAN+rVV10": -3.2, "r²SCAN": -4.8, "PBEsol": -3.3, "LDA": -1.9, "HSE06": -5.1}, "d32_pm_per_V": {"r²SCAN+rVV10": -1.6, "r²SCAN": -1.4, "PBEsol": -1.6, "LDA": -1.6, "HSE06": -1.2}, "d15_pm_per_V": {"r²SCAN+rVV10": -2.6, "r²SCAN": -3.6, "PBEsol": -2.7, "LDA": -1.7, "HSE06": -3.9}, "d24_pm_per_V": {"r²SCAN+rVV10": 7.0, "r²SCAN": 7.0, "PBEsol": 8.0, "LDA": 7.9, "HSE06": 5.8}, "d33f_pm_per_V": {"r²SCAN+rVV10": -3.89, "r²SCAN": -3.54, "PBEsol": -3.84, "LDA": -4.1, "HSE06": -3.52}, "C11_C22_C33_GPa": {"r²SCAN+rVV10": [387, 409, 390], "r²SCAN": [359, 406, 394], "PBEsol": [371, 391, 375], "LDA": [411, 411, 387], "HSE06": [351, 413, 400]}, "C23_C13_C12_GPa": {"r²SCAN+rVV10": [135, 114, 153], "r²SCAN": [133, 104, 140], "PBEsol": [132, 114, 148], "LDA": [141, 131, 169], "HSE06": [133, 100, 137]}, "C44_C55_C66_GPa": {"r²SCAN+rVV10": [96, 95, 136], "r²SCAN": [94, 88, 130], "PBEsol": [89, 88, 128], "LDA": [94, 98, 138], "HSE06": [97, 86, 130]}, "Hill_bulk_and_shear_moduli_GPa": {"r²SCAN+rVV10": [221, 116], "r²SCAN": [212, 113], "PBEsol": [214, 109], "LDA": [232, 116], "HSE06": [210, 113]}, "gap_eV": {"r²SCAN+rVV10": 4.16, "r²SCAN": 4.19, "PBEsol": 3.68, "LDA": 3.65, "HSE06": 5.38}, "lattice_constants_A": {"r²SCAN+rVV10": [5.245, 5.037, 5.061], "r²SCAN": [5.263, 5.049, 5.078], "PBEsol": [5.242, 5.036, 5.059], "LDA": [5.194, 4.997, 5.015], "HSE06": [5.261, 5.052, 5.079]}, "what_explains_them_in_r²SCAN+rVV10": {"volume_per_cation_site_A3": 33.43, "density_g_per_cm3": 10.398, "by_element": {"La": {"coordination": 6.8, "bond_A": 2.36, "bader_charge_e": 2.15, "mean_born_charge_e": 4.33, "shift_against_O_pm_per_MV_per_cm": 0.94, "shift_against_O_pm_per_percent_of_strain": -2.32}, "Hf": {"coordination": 6.7, "bond_A": 2.132, "bader_charge_e": 2.73, "mean_born_charge_e": 5.21, "shift_against_O_pm_per_MV_per_cm": 0.71, "shift_against_O_pm_per_percent_of_strain": -1.07}, "Ta": {"coordination": 6.6, "bond_A": 2.048, "bader_charge_e": 3.04, "mean_born_charge_e": 6.19, "shift_against_O_pm_per_MV_per_cm": 0.62, "shift_against_O_pm_per_percent_of_strain": -0.94}, "O": {"coordination": 3.4, "bond_A": 2.13, "bader_charge_e": -1.36, "mean_born_charge_e": -2.61}}, "largest_shear_stress_that_the_held_shape_leaves_GPa": 0.4, "anions'_mean_polar_shift_A": 0.285, "effective_polar_frequency_per_cm": 304, "ions'_part_of_the_permittivity_33": {"linear": 17.6, "between fields of ±1 MV/cm": 17.6}, "with_the_ions_clamped": {"e33_C_per_m2": 0.62, "C33_GPa": 449}, "ions'_part_of_e33_C_per_m2": {"linear": -2.13, "between strains of ±0.5%": -2.14}}}, "tetragonal (P4₂/nmc)": {"mean_static_permittivity": {"r²SCAN+rVV10": 44.6, "r²SCAN": 60.9, "PBEsol": 48.9, "LDA": 32.9, "HSE06": 48.5}, "static_permittivity's_principal_values": {"r²SCAN+rVV10": [19.4, 51.3, 63.3], "r²SCAN": [19.2, 63.7, 99.8], "PBEsol": [21.0, 53.5, 72.3], "LDA": [22.0, 35.5, 41.2], "HSE06": [18.7, 54.6, 72.2]}, "mean_optical_permittivity": {"r²SCAN+rVV10": 4.77, "r²SCAN": 4.73, "PBEsol": 5.18, "LDA": 5.22, "HSE06": 4.44}, "Hill_bulk_and_shear_moduli_GPa": {"r²SCAN+rVV10": [195, 51]}, "gap_eV": {"r²SCAN+rVV10": 4.45, "r²SCAN": 4.44, "PBEsol": 3.94, "LDA": 3.92, "HSE06": 5.67}, "lattice_constants_A": {"r²SCAN+rVV10": [5.19, 5.08, 5.078], "r²SCAN": [5.218, 5.091, 5.089], "PBEsol": [5.179, 5.079, 5.077], "LDA": [5.104, 5.044, 5.042], "HSE06": [5.226, 5.092, 5.087]}, "share_of_Hf_and_Zr_with_eight_bonds_of_those_that_vacancies_allow": {"r²SCAN+rVV10": 0.5, "r²SCAN": 0.53, "PBEsol": 0.5, "LDA": 0.47, "HSE06": 0.43}, "what_explains_them_in_r²SCAN+rVV10": {"volume_per_cation_site_A3": 33.47, "density_g_per_cm3": 10.385, "by_element": {"La": {"coordination": 7.8, "bond_A": 2.403, "bader_charge_e": 2.15, "mean_born_charge_e": 4.23, "shift_against_O_pm_per_MV_per_cm": 3.16}, "Hf": {"coordination": 6.5, "bond_A": 2.132, "bader_charge_e": 2.74, "mean_born_charge_e": 5.25, "shift_against_O_pm_per_MV_per_cm": 2.13}, "Ta": {"coordination": 5.7, "bond_A": 1.996, "bader_charge_e": 3.03, "mean_born_charge_e": 6.13, "shift_against_O_pm_per_MV_per_cm": 2.54}, "O": {"coordination": 3.3, "bond_A": 2.133, "bader_charge_e": -1.36, "mean_born_charge_e": -2.62}}, "largest_shear_stress_that_the_held_shape_leaves_GPa": 0.8, "anions'_mean_tetragonal_shift_along_a_b_c_A": [0.28, 0.06, 0.01], "effective_polar_frequency_per_cm": 198, "ions'_part_of_the_permittivity_33": {"linear": 49.0, "between fields of ±1 MV/cm": 52.8}}}, "monoclinic (P2₁/c)": {"mean_static_permittivity": {"r²SCAN+rVV10": 18.0, "r²SCAN": 18.4, "PBEsol": 18.9, "LDA": 18.1, "HSE06": 17.7}, "static_permittivity's_principal_values": {"r²SCAN+rVV10": [14.7, 18.8, 20.5], "r²SCAN": [15.1, 19.2, 21.1], "PBEsol": [15.4, 19.6, 21.8], "LDA": [14.6, 18.8, 20.8], "HSE06": [14.8, 18.3, 20.2]}, "mean_optical_permittivity": {"r²SCAN+rVV10": 4.62, "r²SCAN": 4.58, "PBEsol": 4.99, "LDA": 5.03, "HSE06": 4.29}, "Hill_bulk_and_shear_moduli_GPa": {"r²SCAN+rVV10": [178, 101]}, "gap_eV": {"r²SCAN+rVV10": 4.12, "r²SCAN": 4.09, "PBEsol": 3.61, "LDA": 3.61, "HSE06": 5.24}, "lattice_constants_A": {"r²SCAN+rVV10": [5.262, 5.106, 5.201], "r²SCAN": [5.305, 5.132, 5.197], "PBEsol": [5.278, 5.114, 5.191], "LDA": [5.218, 5.065, 5.156], "HSE06": [5.317, 5.145, 5.187]}, "what_explains_them_in_r²SCAN+rVV10": {"angles_deg": [90.0, 90.0, 99.0], "volume_per_cation_site_A3": 34.5, "density_g_per_cm3": 10.074, "by_element": {"La": {"coordination": 6.7, "bond_A": 2.346, "bader_charge_e": 2.14, "mean_born_charge_e": 4.3, "shift_against_O_pm_per_MV_per_cm": 0.56}, "Hf": {"coordination": 6.7, "bond_A": 2.128, "bader_charge_e": 2.72, "mean_born_charge_e": 5.15, "shift_against_O_pm_per_MV_per_cm": 0.52}, "Ta": {"coordination": 6.6, "bond_A": 2.046, "bader_charge_e": 3.04, "mean_born_charge_e": 6.19, "shift_against_O_pm_per_MV_per_cm": 0.54}, "O": {"coordination": 3.4, "bond_A": 2.128, "bader_charge_e": -1.36, "mean_born_charge_e": -2.58}}, "largest_shear_stress_that_the_held_shape_leaves_GPa": 0.5, "effective_polar_frequency_per_cm": 338, "ions'_part_of_the_permittivity_33": {"linear": 14.1, "between fields of ±1 MV/cm": 14.1}}}}, "changes": {"from": "HfO2, stress-free", "the polar phase's mean static permittivity": {"r²SCAN+rVV10": 1.0, "r²SCAN": 1.1, "PBEsol": 0.9, "LDA": 0.8, "HSE06": 1.0, "methods_agree_on_the_sign": "yes"}, "the polar phase's e33, in C/m²": {"r²SCAN+rVV10": -0.11, "r²SCAN": -0.12, "PBEsol": -0.09, "LDA": -0.11, "HSE06": -0.1, "methods_agree_on_the_sign": "yes"}, "the polar phase's d33 with its plane clamped, in pm/V": {"r²SCAN+rVV10": -0.47, "r²SCAN": -0.44, "PBEsol": -0.42, "LDA": -0.46, "HSE06": -0.41, "methods_agree_on_the_sign": "yes"}, "the tetragonal phase's mean static permittivity": {"r²SCAN+rVV10": -35.0, "r²SCAN": -61.2, "PBEsol": -36.5, "LDA": -23.3, "HSE06": -32.8, "methods_agree_on_the_sign": "yes"}, "the monoclinic phase's mean static permittivity": {"r²SCAN+rVV10": 0.7, "r²SCAN": 0.8, "PBEsol": 0.7, "LDA": 0.6, "HSE06": 0.7, "methods_agree_on_the_sign": "yes"}}, "r²SCAN+rVV10_structure_of_the_polar_phase": {"cell_A": [[10.49, 0.0, 0.0], [0.0, 10.074, 0.0], [0.0, 0.0, 10.122]], "fractional_positions": {"La": "0.9930 0.9990 0.9981", "Hf": "0.9826 0.9913 0.4993; 0.0156 0.7553 0.7469; 0.0149 0.7582 0.2495; 0.9845 0.4907 0.0010; 0.9830 0.4908 0.5006; 0.0182 0.2585 0.7460; 0.0166 0.2628 0.2548; 0.7638 0.9889 0.7460; 0.7646 0.9916 0.2522; 0.7355 0.7603 0.0031; 0.7338 0.7582 0.4989; 0.7657 0.4919 0.2487; 0.7293 0.2591 0.0024; 0.7323 0.2574 0.4985; 0.4836 0.9913 0.9992; 0.4830 0.9918 0.5003; 0.5143 0.7574 0.7484; 0.5163 0.7600 0.2491; 0.4837 0.4923 0.0009; 0.4834 0.4931 0.4994; 0.5162 0.2568 0.7515; 0.5143 0.2591 0.2510; 0.2660 0.9881 0.7503; 0.2671 0.9909 0.2507; 0.2362 0.7544 0.9978; 0.2321 0.7586 0.4984; 0.2674 0.4887 0.7493; 0.2665 0.4932 0.2528; 0.2346 0.2635 0.0042; 0.2352 0.2575 0.4991", "Ta": "0.7667 0.4893 0.7516", "O": "0.8608 0.8445 0.8655; 0.8824 0.8534 0.6219; 0.8671 0.8559 0.3768; 0.8711 0.8442 0.1322; 0.9300 0.5810 0.8110; 0.8123 0.5868 0.5774; 0.9319 0.5899 0.3226; 0.8147 0.5865 0.0658; 0.8603 0.3576 0.8724; 0.8814 0.3567 0.6269; 0.8647 0.3570 0.3769; 0.8826 0.3575 0.1261; 0.9250 0.0932 0.7927; 0.8102 0.0853 0.5586; 0.9347 0.0898 0.3158; 0.8025 0.0969 0.0791; 0.6161 0.8880 0.8740; 0.6313 0.8931 0.6231; 0.6158 0.8940 0.3754; 0.6308 0.8979 0.1245; 0.6852 0.6475 0.8130; 0.5653 0.6608 0.5678; 0.6843 0.6606 0.3191; 0.5679 0.6602 0.0687; 0.6192 0.3987 0.8723; 0.6388 0.3973 0.6293; 0.6156 0.3956 0.3766; 0.6305 0.3957 0.1260; 0.6795 0.1570 0.8228; 0.5647 0.1619 0.5711; 0.6800 0.1617 0.3205; 0.5578 0.1654 0.0672; 0.3695 0.8530 0.8745; 0.3826 0.8540 0.6249; 0.3662 0.8553 0.3752; 0.3874 0.8563 0.1242; 0.4335 0.5900 0.8208; 0.3155 0.5897 0.5696; 0.4343 0.5913 0.3206; 0.3193 0.5900 0.0716; 0.3686 0.3545 0.8746; 0.3864 0.3552 0.6243; 0.3667 0.3560 0.3753; 0.3813 0.3564 0.1262; 0.4316 0.0885 0.8178; 0.3153 0.0888 0.5700; 0.4339 0.0898 0.3209; 0.3123 0.0876 0.0683; 0.1281 0.8799 0.8637; 0.1315 0.8945 0.6215; 0.1151 0.8953 0.3745; 0.1456 0.8796 0.1324; 0.1797 0.6493 0.8200; 0.0645 0.6593 0.5679; 0.1817 0.6592 0.3214; 0.0615 0.6629 0.0640; 0.1164 0.3909 0.8763; 0.1346 0.3936 0.6256; 0.1173 0.3963 0.3785; 0.1331 0.4101 0.1278; 0.1767 0.1521 0.8276; 0.0653 0.1633 0.5655; 0.1851 0.1610 0.3212; 0.0720 0.1854 0.0806"}}, "notes_on_the_results": {"doubts": ["In every method the tetragonal cell has distorted with the cell's own period, and only 43 to 53% of the Hf and Zr that could have eight bonds keep them. That can halve its permittivity.", "The methods disagree widely on the tetragonal phase's mean static permittivity: from 32.9 to 60.9."]}, "run_times": ["one phase's search with PET-MAD, and its r²SCAN+rVV10 relaxations in our DFT code, 6 runs (96 atoms): 211 to 1,779 s each on 8 vCPUs (AMD EPYC).", "r²SCAN+rVV10 relaxations and responses to fields and strains, for 3 phases, in our DFT code (96 atoms): 4,219 s on 16 vCPUs (AMD EPYC).", "the phases relaxed again in r²SCAN, in our DFT code, with steps from PET-MAD (96 atoms): 143 s on 8 vCPUs (AMD EPYC).", "r²SCAN relaxations and responses to fields and strains, for 3 phases, in our DFT code (96 atoms): 2,031 s on 16 vCPUs (AMD EPYC).", "the phases relaxed again in PBEsol, in our DFT code, with steps from PET-MAD (96 atoms): 151 s on 8 vCPUs (AMD EPYC).", "PBEsol relaxations and responses to fields and strains, for 3 phases, in our DFT code (96 atoms): 1,700 s on 16 vCPUs (AMD EPYC).", "the phases relaxed again in LDA, in our DFT code, with steps from PET-MAD (96 atoms): 256 s on 8 vCPUs (AMD EPYC).", "LDA relaxations and responses to fields and strains, for 3 phases, in our DFT code (96 atoms): 1,414 s on 16 vCPUs (AMD EPYC).", "HSE06 relaxations and responses to fields and strains, for 3 phases, in our DFT code (96 atoms): 518 s on one H200."]}